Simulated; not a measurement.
{"film": "amorphous In–Zn oxide (In:Zn = 2:1)", "defect": "an oxygen vacancy", "method": "Plane-wave PAW DFT in VASP 6.6.1, with the potentials In_d, Ga_d_GW, Zn, O and H, at 450 eV, in a periodic amorphous cell of about 72 metal atoms, made self-consistent at the one k-point (¼, ¼, ¼). Each run begins with a rough one in PBEsol, which in a charged cell gives a BRMIX warning, as it starts from neutral atoms. Every run is a single point at a structure that r²SCAN relaxed in our DFT code, in a cell that a learned potential had quenched. A defect's structure is a minimum from a search about one site. It needn't be the lowest there, nor its charge the stable one. The cell has one defect for about 100 O, and a uniform background cancels any charge. Its O are matched to the perfect film's by the least movement, which also names any vacant site, and a distance from the defect is from the nearest of that site and its H. r²SCAN and LAK are meta-GGAs, and HSE06 is a screened hybrid. A quadrupole coupling, as NMR sees it, is C_Q = eQV_zz/h, where V_zz is the largest principal value in size of the electric field gradient at the nucleus, with the atoms at rest and no spin. η is that tensor's asymmetry, from 0 to 1, and near 1 the sign of C_Q means little. Q is 2.85783 for ²H, −25.58 for ¹⁷O, 772 for ¹¹⁵In, 107 for ⁷¹Ga and 122 for ⁶⁷Zn, in mb (Pyykkö, Mol. Phys. 116, 1328, 2018), the last good to 8%. The cores are frozen, so their polarisation is left out. The atoms described are any H, any hydroxyl's O, the nearest metal to any H on metal and, where electrons are trapped, the nearby metal or pair of metals whose spheres gain most s electrons in r²SCAN. Beside an H, those must also match the metals that hold the electrons in our DFT code. If that leaves no O or no metal, the most changed one is added, which is that within 4 Å whose 1s level the defect moves most, up or down. In, Ga and Zn count as bonded to O within 2.65, 2.35 and 2.5 Å, and to H within 2.45, 2.2 and 2.25, and H to O within 1.3.", "film's_making": "The film is modelled by 8 cubic, periodic and stoichiometric cells of 168 atoms, with no surface and no hydrogen of their own. A learned potential cooled each from a melt, at 30 K/ps from 1,900 to 700 K, at no pressure. Most compositions were cooled more slowly, but those like this one then tend to crystallise. r²SCAN relaxed the cells to zero pressure, though a cube keeps a shear stress of about 1 GPa, and aged them: it put a vacancy (neutral, and +2) or a proton at each O, or a hydride beside each metal atom, relaxed, undid that and relaxed again, and kept any form that was over 0.04 eV lower with no O–O or metal–metal bond. A wider search can still find lower ones. A sputtered or ALD film isn't made so, and its structure may differ.", "known_errors": "Against PySCF's r²SCAN with all electrons in 11 small molecules, the gradients at In, Ga and Zn were on average 10 to 12% too small with the usual potentials, and 2 to 4% with semicore ones, which free the next s and p shells. With either they were about 4% too small at O, and 3% too large at H. In four cells of amorphous InGaZnO₄, semicore potentials raised In's by 10%, Ga's by 9% and Zn's by 4%. No value here is corrected for that. In five defects' cells with the usual potentials, a cutoff of 600 eV or four k-points moved an element's in r²SCAN by under 1% on average. No larger cell was tried, and no second code has repeated a film.", "lab_check": "Against seven measured couplings of Zn, Ga and O in crystalline oxides and hydroxides, r²SCAN's median miss was 20%, which misses our bar of 15%, LAK's 20% and HSE06's 18%. r²SCAN's were 20 to 26% too small at three Ga, 43% at the one Zn, and up to 17% too large at three O. With semicore potentials, which we tried afterwards, its median miss was 18%. We found none at In or H, or in a film.", "series": "Quadrupole couplings: oxygen vacancies in amorphous In–Zn oxide (In:Zn = 2:1)", "cell": {"name": "cell 7, site 147", "atoms_with_no_defect": "In48 Zn24 O96", "side_Å": 13.01, "film's_density_g/cm³": 6.48}, "charge": "0", "metals_about_the_vacant_site_in_the_perfect_film": "In3Zn", "atoms_within_4_Å_of_the_defect_or_described_below,_by_their_numbers_in_this_cell,_xyz_in_Å": "the vacant site: 0.00 0.00 0.00; In 9: -0.97 0.68 0.32; In 11: 0.82 -1.84 0.97; In 8: 0.43 -0.58 -2.27; O 156: 1.15 -2.13 -1.02; Zn 63: 1.63 1.17 1.71; O 107: -0.34 1.27 2.31; O 89: 2.52 1.27 0.04; O 74: -1.01 -1.80 2.03; O 100: -1.43 2.51 -0.47; O 162: -1.39 0.45 -2.56; O 79: -3.00 0.02 0.11; O 126: 1.98 -0.69 2.18; O 132: 1.21 1.34 -2.54; In 12: -2.83 -2.05 0.71; Zn 67: -0.58 -0.28 3.53; In 44: -0.67 2.51 -2.50; O 108: -1.77 -3.51 -0.36", "about_this_form": ["In r²SCAN this form's highest filled level lies over the conduction edge or within 0.3 eV of it, so in a larger cell the band may take its electrons."], "nuclei": [{"nucleus": "¹⁷O of atom 74", "is": "the most changed O within 4 Å", "neighbours_(and_how_many_O_each_metal_has)": "In at 2.10 Å (5 O), In at 2.12 Å (4 O), Zn at 2.18 Å (4 O), In at 2.27 Å (5 O)", "from_the_defect_Å": 2.89, "in_the_perfect_film": "In at 2.07 Å (5 O), In at 2.12 Å (5 O), In at 2.16 Å (5 O)", "moved_from_there_Å": 0.33, "in_the_perfect_film_in_r²SCAN": {"C_Q_MHz": 3.43, "η": 0.81}, "C_Q_MHz": {"r²SCAN": 1.78, "LAK": 1.67, "HSE06": 1.91}, "η": {"r²SCAN": 0.64, "LAK": 0.64, "HSE06": 0.62}}, {"nucleus": "¹¹⁵In of atom 9", "is": "a metal with a share of the trapped electrons", "neighbours": "O at 2.06, 2.14 and 2.16 Å; nearest metal Zn at 2.99 Å", "from_the_defect_Å": 1.23, "in_the_perfect_film": "O at 2.08, 2.08, 2.09, 2.11 and 2.15 Å; nearest metal Zn at 3.16 Å", "moved_from_there_Å": 0.94, "s_electrons_gained_in_r²SCAN": 0.18, "in_the_perfect_film_in_r²SCAN": {"C_Q_MHz": 205, "η": 0.46}, "C_Q_MHz": {"r²SCAN": -233, "LAK": -251, "HSE06": -254}, "η": {"r²SCAN": 0.81, "LAK": 0.7, "HSE06": 0.75}}], "other_atoms_within_4_Å": {"columns": "the atom (and its neighbours), its distance from the defect in Å, C_Q in MHz in the perfect film in r²SCAN, the same here in r²SCAN, LAK and HSE06, and η here in r²SCAN", "rows": ["In 11 (4 O, was 5 O) 2.24 209 -186 -183 -195 0.40", "In 8 (5 O, was 6 O) 2.39 -169 261 254 271 0.81", "O 156 (In4) 2.63 1.84 -1.92 -1.82 -2.14 0.59", "Zn 63 (4 O, was 5 O) 2.64 -30.9 28.1 28.4 28.3 0.13", "O 107 (In2Zn2) 2.65 -2.09 2.64 2.42 2.74 0.85", "O 89 (In2Zn) 2.83 4.71 4.05 3.75 4.31 0.25", "O 100 (In3) 2.93 4.61 5.21 4.77 5.51 0.91", "O 162 (In4) 2.95 -0.74 1.28 1.23 1.35 0.44", "O 79 (In4) 3.00 2.31 -2.05 -1.95 -2.12 0.40", "O 126 (In2Zn, was In2Zn2) 3.03 -2.89 5.00 4.65 5.21 0.86", "O 132 (In4) 3.12 3.22 2.65 2.43 2.88 0.49", "In 12 (5 O) 3.57 -74 -131 -130 -140 0.83", "Zn 67 (4 O) 3.59 24.4 22.2 22.6 22.5 0.82", "In 44 (6 O, was 5 O) 3.61 181 135 135 144 0.67", "O 108 (In2Zn2) 3.95 3.03 3.37 3.23 3.47 0.48"]}, "run_times": ["r²SCAN ground state, with core levels and field gradients, in VASP, 2 runs (167 to 168 atoms): 639 to 686 s each on 16 vCPUs (AMD EPYC).", "LAK ground state, with core levels and field gradients, in VASP (167 atoms): 668 s on 16 vCPUs (Intel Xeon).", "HSE06 ground state, with core levels and field gradients, in VASP (167 atoms): 2,903 s on 16 vCPUs (Intel Xeon)."]}